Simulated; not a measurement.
{"formula": "In3GaSb4", "space_group": "P-43m", "property": "core-level shift in X-ray photoemission", "of": {"line": "Ga 2p", "reference": "gallium, in space group 64"}, "method": {"name": "r²SCAN without spin–orbit coupling, with a core electron taken out of one atom in a supercell of 32 atoms, and the valence electrons relaxed (ΔSCF). Our own script subtracts the reference crystal's result", "program": "VASP 6.6.1, with our DFT code and pydefect 0.10.1 for a charged supercell's images", "known_error": "In our tests on 31 lines of mostly covalent crystals with a gap and no oxygen or halogen, it missed the measured shifts by 0.3 eV on average, usually too high, and by about 0.9 in diamond, AlN and ZnS, while in ionic oxides most shifts were about 1 eV too high."}, "notes": ["The hole leaves the supercell charged. The screening part includes a correction of +0.12 eV for its periodic images, with the electrons' permittivity of 16.7 that our DFT code gives in r²SCAN.", "Counted from the valence band's top, as the known error's measurements of such crystals are too, a shift tells as much of that top as of the atom's charge. Counted from the Fermi level, as most spectra are, the line would lie higher by up to that top's real distance from the conduction band. The top is r²SCAN's, whose error differs between kinds of state, so a small shift between two crystals with unlike tops may be the functional's.", "If the valence band's top is mainly of the p states of Sb, spin–orbit coupling would raise it, and the shift with it, by tenths of an eV.", "A positive shift is a higher binding energy than the reference's. The initial-state part is from the level's depth in the ground state, and the screening part is positive where the hole is screened less well than in the reference. Satellites, vibrations and surfaces are left out.", "The level's depth is from the crystal's own cell, and the screening part from two runs of the supercell with the same settings, with the hole and without. There the hole's atom is a species of its own, and the others may have softer PAW files.", "The reference was calculated at its measured structure.", "The remaining notes are on the crystal's structure and ground state.", "With spin–orbit coupling a gap in r²SCAN+rVV10 is usually too narrow, so it needn't be nearer the real one than the gap without."], "caution": "Some of these results are doubtful; see the notes after them.", "structure": {"cell": {"a": 6.418}, "sites": [["In", "3c", 0, 0.5, 0.5], ["Ga", "1a", 0, 0, 0], ["Sb", "4e", 0.2409, 0.2409, 0.2409]], "relaxed_in": "r²SCAN+rVV10", "starting_structure": "an ordered model of a disordered alloy, made by putting other elements into a structure from the Materials Project or the Crystallography Open Database and relaxing it with the learned potential PET-OMat"}, "values": {"binding_energy_from_the_valence_band_top_eV": 1116.81, "binding_energy_shift_eV": 0.41, "initial_state_part_eV": 0.02, "screening_part_eV": 0.38, "counted_from": "the valence band's top", "reference_counted_from": "the Fermi level"}, "ground_state": {"method": "r²SCAN+rVV10", "program": "our DFT code", "energy_above_hull_meV_per_atom": 12, "magnetic_order": "none"}, "notes_on_the_results": {"notes": ["In r²SCAN, whose gaps are usually too narrow, the hole pulls an empty level down to the valence band, and 0.2 electrons fall into it. That makes the energy less sure than usual. If a real hole does so too, its line has satellites, and this is the energy of its best screened part.", "The remaining notes are on the crystal's structure and ground state.", "Another structure of this formula, one from Alexandria in space group I-42m, lies 7 meV per atom below the crystal.", "In r²SCAN+rVV10, a gap as narrow as this crystal's is often half the real one, or less."]}, "run_times": {"this_property": ["Our DFT code, r²SCAN DFPT permittivity and Born charges with their ground state (8 atoms, 128 k-points, 686-point k-mesh for the density and further k-points of its own for the field's response): 86 s on 4 vCPUs (AMD EPYC 9R45).", "pydefect, image-charge correction: 3 s on 4 vCPUs (AMD EPYC).", "Its runs, timed or not, include those on its reference."]}}